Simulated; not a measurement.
{"formula": "LaPd7Cu5", "space_group": "Imm2", "property": "orbital make-up of the electronic states", "method": {"name": "r²SCAN, with Löwdin's projections of the states", "program": "our DFT code", "known_error": "In our tests on 61 crystals, our DFT code and VASP agreed within 0.05 eV on a centre and 1 point on a share nine times in ten, but another choice of orbitals often changes a share by 10 to 60% of itself, and typically moves a centre by 0.1 eV, or by 0.3 for an early metal's d and 0.7 for a metal's p."}, "notes": ["Our DFT code projects the states on free atoms' orbitals, made orthogonal by Löwdin's method, and our own script averages over energy, so counts and shares are approximate.", "A shell's centre is the mean energy of the middle 80% of its filled states, over all its element's atoms, and its marks are the means around their 10% and 90% points. Its count includes its share of the bonds, so a formally empty shell has one too.", "Energies are from the Fermi level, and states are counted down to −12 eV, or −17 for La 5d. A shell may have gaps between its marks, so its centre is a mean and needn't be a level. Weight in a distant band can pull a mark far out, and the centre too.", "Densities of states are of both spins, and are converged to about 5%, except beside narrow peaks and in dips. Those at the Fermi level are averaged over about 0.1 eV, so beside a steep edge they take in its tail.", "The rest of the states lies in shells that aren't named, such as most elements' outer s, or in no orbital, as between the atoms. Most metals' empty p shells aren't projected on, so their neighbours' counts and shares take in part of that weight.", "The d shell of La is wide enough to take in part of the neighbours' states, so its weight in the filled states and at the Fermi level can be too high.", "The f shell of La is empty in the free atom, so its count is mixed in from other states, and its weight in the filled states and at the Fermi level depends much on the projection."], "values": {"filled_shells": {"La 5d": {"electrons_per_atom": 2.1, "centre_eV": -3.06, "lower_mark_eV": -5.1, "upper_mark_eV": -0.8}, "La 4f": {"electrons_per_atom": 0.2, "centre_eV": -2.24, "lower_mark_eV": -4.1, "upper_mark_eV": -0.8}, "Pd 4d": {"electrons_per_atom": 9.4, "centre_eV": -2.59, "lower_mark_eV": -4.5, "upper_mark_eV": -0.8}, "Cu 3d": {"electrons_per_atom": 9.8, "centre_eV": -2.55, "lower_mark_eV": -4.0, "upper_mark_eV": -1.1}}, "states_at_the_fermi_level_per_eV_per_atom": 0.28, "mean_states_per_eV_per_atom_in_ranges_from_the_fermi_level": {"−1.5 to 0 eV": 1.54, "−0.3 to 0 eV": 0.31, "0 to 0.3 eV": 0.3, "0 to 1.5 eV": 0.32}, "shares_at_the_fermi_level_percent": {"Pd 4d": 41, "Cu 3d": 12, "La 5d": 8, "La 4f": 1, "the rest": 38}, "states_at_the_fermi_level_per_eV_per_atom_of_its_element": {"La 5d": 0.3, "La 4f": 0.023, "Pd 4d": 0.21, "Cu 3d": 0.087}}, "structure": {"cell": {"a": 4.999, "b": 8.738, "c": 8.884}, "sites": [["La", "2a", 0, 0, 0], ["Pd", "2a", 0, 0, 0.3464], ["Pd", "2a", 0, 0, 0.6502], ["Pd", "2b", 0, 0.5, 0.7241], ["Pd", "4d", 0, 0.2903, 0.4931], ["Pd", "4d", 0, 0.3457, 0.9989], ["Cu", "2b", 0, 0.5, 0.2613], ["Cu", "8e", 0.2493, 0.2538, 0.2463]], "relaxed_in": "r²SCAN", "starting_structure": "a calculated one from the Alexandria database"}, "ground_state": {"method": "r²SCAN", "program": "our DFT code", "energy_above_hull_meV_per_atom": 1, "magnetic_order": "none"}, "notes_on_the_results": {"notes": ["Within 1.5 eV of the Fermi level the density of states, per eV and atom and averaged over about 0.1 eV, is highest (2.38) at −1.40 eV. Within 1.5 eV of the Fermi level it is lowest (0.28) at the Fermi level."]}, "run_times": {"this_property": ["Our DFT code, r²SCAN single point with density of states (13 atoms, 8×8×8 k-mesh, 15×15×15 k-mesh for the density of states): 2.5 min on 16 vCPUs (AMD EPYC)."]}}